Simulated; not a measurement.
{"formula": "Mg2SiO4", "space_group": "Fd-3m", "property": "Seebeck coefficient against doping and temperature", "of": {"carriers": "holes"}, "method": {"name": "Boltzmann equation at a constant relaxation time, on HSE06's bands with spin–orbit coupling, as our own script fitted them to its levels and r²SCAN's", "program": "The DFT code and BoltzTraP2 26.3.1"}, "notes": ["BoltzTraP2 interpolated the bands from 87 k-points that symmetry leaves distinct, and misses further points near the edges by about 1 meV.", "Each mass is that of one parabolic band with as many holes and the same conductivity or Seebeck coefficient.", "While one sign of carrier conducts, the coefficient depends on how the relaxation time changes with energy, and not on its length. The second set of values has scattering in proportion to the density of states, which in doped crystals missed measurements by more, nearly always falling short, and sometimes had the wrong sign.", "Doping only moves the Fermi level in the static crystal's bands, which is crude at 10²¹ per cm³. Phonon drag and polarons are left out, and whether the crystal can be so doped or so heated isn't calculated.", "The remaining notes are on the crystal's structure and ground state.", "A real form can lie above another if it is made at high pressure or temperature. DFT can also misrank two forms, as r²SCAN puts rutile above anatase, and hcp Co above bcc.", "The gap in r²SCAN is typically 20 to 30% too narrow, by our tests."], "caution": "Some of these results are doubtful; see the notes after them.", "structure": {"origin_choice": 2, "cell": {"a": 8.061}, "sites": [["Mg", "16c", 0, 0, 0], ["Si", "8b", 0.375, 0.375, 0.375], ["O", "32e", 0.2558, 0.2558, 0.2558]], "relaxed_in": "r²SCAN", "starting_structure": "a calculated one from the Materials Project"}, "values": {"net_doping_per_cm3": [1e+18, 1e+19, 1e+20, 1e+21], "seebeck_coefficient_microvolt_per_K": {"300 K": [841, 643, 445, 248], "600 K": [900, 701, 503, 304], "900 K": [930, 732, 533, 335]}, "seebeck_coefficient_with_scattering_by_density_of_states_microvolt_per_K": {"300 K": [814, 616, 418, 224], "600 K": [889, 691, 493, 296], "900 K": [925, 727, 529, 331]}, "conductivity_over_relaxation_time_1e18_per_ohm_m_s": {"300 K": [0.0067, 0.067, 0.67, 6.6], "600 K": [0.0058, 0.058, 0.58, 5.7], "900 K": [0.0051, 0.051, 0.51, 5.1]}, "fermi_level_below_the_valence_band_top_eV": {"300 K": [-0.2, -0.14, -0.08, -0.01], "600 K": [-0.44, -0.32, -0.2, -0.08], "900 K": [-0.7, -0.52, -0.34, -0.16]}, "conductivity_mass_in_electron_masses": {"300 K": [4.2, 4.2, 4.2, 4.3], "600 K": [4.9, 4.9, 4.9, 4.9], "900 K": [5.5, 5.5, 5.5, 5.6]}, "seebeck_mass_in_electron_masses": {"300 K": [15, 15, 15, 14], "600 K": [12, 12, 12, 11], "900 K": [9.8, 9.8, 9.8, 9.6]}, "highest_power_factor_over_relaxation_time_1e10_W_per_m_K2_s": {"300 K": 41, "600 K": 53, "900 K": 57}, "doping_at_that_power_factor_per_cm3": {"300 K": 1e+21, "600 K": 1e+21, "900 K": 1e+21}, "seebeck_coefficient_at_that_power_factor_microvolt_per_K": {"300 K": 248, "600 K": 304, "900 K": 335}, "gap_of_these_bands_eV": 6.98}, "ground_state": {"method": "r²SCAN", "program": "dft", "energy_above_hull_meV_per_atom": 55, "magnetic_order": "none"}, "notes_on_the_results": {"notes": ["The bands are r²SCAN's, corrected by a fit to HSE06's own levels at 47 k-points. Near the edges the fit misses a point that is left out of it by about 1 meV, on average.", "The bands have a gap of 6.98 eV, against a gap of 5.96 eV in r²SCAN with spin–orbit coupling.", "Within 0.3 eV of their top, the valence bands have maxima at Γ (one valley, shared by 2 bands), at Γ (one valley, 0.03 eV lower), at Γ (one valley, shared by 2 bands, 0.09 eV lower), at Γ (one valley, 0.12 eV lower) and further off at other points. Valleys with a barrier of under 15 meV between them count as one.", "The highest power factor is sought among the dopings of 10¹⁷ to 10²¹ per cm³ that give the coefficient the carriers' own sign, and leave the Fermi level within 0.5 eV of the gap. At 300, 600 and 900 K it is still rising at one of those limits.", "The remaining notes are on the crystal's structure and ground state.", "The crystal lies 55 meV per atom above another structure of this formula, a measured one (COD 9014297) in space group Pnma."], "on_the_method": {"known_error": "In our only tests with gaps over 1 eV in r²SCAN, on three oxides and TiCoSb, whose gaps reach 2.2 eV, it fell short of all 14 measured coefficients, typically by a third."}}, "run_times": {"this_property": ["r²SCAN+SOC single point with band energies, 2 runs (14 atoms, 4×4×4 k-mesh): 7 s (bands at 20 k-points) and 10 s (bands at 85 k-points) on 16 vCPUs (AMD EPYC).", "r²SCAN+SOC single point with band energies, 2 runs (14 atoms, 4×4×4 k-mesh): 8 s (bands at 4 k-points) and 13 s (bands at 10 k-points) on 4 vCPUs (AMD EPYC).", "Gaussian-process model of a hybrid's correction to the bands, 3 runs: 1 to 2 s each on 4 vCPUs (AMD EPYC), summing to 4 s.", "HSE06+SOC single point with band energies, 2 runs (14 atoms, 3×3×3 k-mesh, light settings): 63 s (bands at 24 k-points) and 69 s (bands at 19 k-points) on 16 vCPUs (AMD EPYC).", "BoltzTraP2, band interpolation and Boltzmann transport (14 atoms, 12 bands, 87 irreducible k-points): 7 s on 4 vCPUs (AMD EPYC).", "BoltzTraP2, band interpolation and search for valleys (14 atoms, 12 bands, 87 irreducible k-points): 3 s on 4 vCPUs (AMD EPYC).", "Together these used 42 vCPU-minutes."]}}